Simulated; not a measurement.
{"formula": "Nb2Se9", "space_group": "P-1", "property": "self-trapping of a carrier as a small polaron", "of": {"carrier": "electron"}, "method": {"name": "r²SCAN+rVV10 supercell at one k-point, searched from several distortions in PBEsol, with the carrier's self-interaction avoided by taking its energy from an orbital of the distorted, neutral cell and its forces from a run with a twentieth of it, and corrected for the cell's size", "program": "VASP 6.6.1, with our DFT code for the permittivities, and pydefect 0.10.1 for the correction", "known_error": "In 34 cases in oxides and halides, of which only three were free holes, it agreed with measurement on whether a carrier traps itself."}, "caution": "Some of these results are doubtful; see the notes after them.", "structure": {"cell": {"a": 8.213, "b": 8.351, "c": 8.464, "alpha": 98.83, "beta": 94.66, "gamma": 91.96}, "sites": [["Nb", "2i", 0.0838, 0.1375, 0.1023], ["Nb", "2i", 0.4109, 0.4022, 0.3626], ["Se", "2i", 0.0515, 0.5936, 0.7793], ["Se", "2i", 0.0759, 0.8405, 0.1747], ["Se", "2i", 0.1089, 0.2878, 0.4146], ["Se", "2i", 0.1666, 0.0258, 0.8104], ["Se", "2i", 0.2303, 0.4265, 0.0884], ["Se", "2i", 0.311, 0.6824, 0.5046], ["Se", "2i", 0.4046, 0.0954, 0.1913], ["Se", "2i", 0.4646, 0.3039, 0.6445], ["Se", "2i", 0.4734, 0.6889, 0.917]], "relaxed_in": "r²SCAN+rVV10", "starting_structure": "a calculated one from the Materials Project"}, "values": {"trapping_energy_eV": null}, "ground_state": {"method": "r²SCAN+rVV10", "program": "our DFT code", "energy_above_hull_meV_per_atom": 0, "magnetic_order": "none"}, "notes_on_the_results": {"notes": ["The supercell has 66 atoms, and its images lie 11.9 Å apart. In that cell, at one mean-value k-point, away from Γ, VASP relaxed three starting distortions with PBEsol, and then with r²SCAN+rVV10 the lowest that stayed localised. In r²SCAN+rVV10, at that k-point, the undistorted cell's lowest empty orbital is 81% on Se and 19% on Nb, counting only what lies within spheres about the atoms, which would miss much of it if it is s-like. The electron's level is the energy of the lowest empty orbital of the distorted, neutral cell.", "Self-trapping energy: not settled, since from one starting structure its level reached the other band edge, which a semilocal gap puts too near, and the method can't follow it there.", "In the lowest state whose relaxation finished in r²SCAN+rVV10, the electron gains 0.03 eV over a free one at the conduction-band bottom, and its level lies 0.59 eV below that edge. These numbers, and the structure below, are only for information and may be wrong.", "23% of its orbital is on one Se, with 38% in all on three more Se, up to 5.9 Å away. The first Se's bond to Se, of 2.37 Å, lengthens by 0.28 Å, and its 2 bonds to Nb, of 2.74 Å, shorten by 0.03 Å. Two other bonds of 2.66 Å, each between two Se, shorten by between 0.18 and 0.21 Å.", "These energies already include pydefect's correction for the cell's small size, mostly for the ions' polarisation beyond it. It lowers the electron's energy by 0.03 eV and deepens its level by 0.06 eV, but those parts depend on the supercell. The correction uses a high-frequency permittivity of 6.8 to 10.7 by axis, and a static permittivity of 7 to 22 by axis.", "The remaining notes are on the crystal's structure and ground state.", "At its size, the gap in r²SCAN+rVV10 is typically 20 to 40% too narrow, by our tests, and can be under half the real one."]}, "run_times": {"this_property": ["Our DFT code, r²SCAN single point, 2 runs (22 atoms): 9 s (3×3×3 k-mesh) and 18 s (80 k-points) on 16 vCPUs (AMD EPYC).", "Our DFT code, r²SCAN single point with band energies, 3 runs (22 atoms, 48 k-points): from 22 s (bands at 30 k-points) to 52 s (bands at 151 k-points) on 16 vCPUs (AMD EPYC), summing to 1.7 min.", "Our DFT code, r²SCAN DFPT Γ-point phonons, permittivity and Born charges with their ground state (22 atoms, 48 k-points, further k-points of its own for the field's response): 6.9 min on 16 vCPUs (AMD EPYC).", "pydefect, finite-size charge corrections, 2 runs: 3 to 5 s each on 4 vCPUs (AMD EPYC)."]}}